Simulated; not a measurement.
{"formula": "Na2CO3", "space_group": "C2/m", "property": "surface energy and band edges", "of": {"face": "(1 1 0)", "termination": "half a plane of Na, with O at 0.84 Å beneath it as cut"}, "method": {"name": "r²SCAN on a slab", "program": "dft"}, "notes": ["The cut leaves half of one plane on each side, and a face that ends in a whole plane can have very different values.", "The cut breaks 33.4 Na–O (2.28 to 2.70 Å) bonds per nm², for the two new faces together.", "The slab is bare and stoichiometric. A learned potential (PET-OMat) chose its cut and starting positions, from which r²SCAN relaxed it, with its middle held.", "The remaining notes are on the crystal's structure and ground state.", "The gap in r²SCAN is typically 20 to 30% too narrow, by our tests."], "caution": "Some of these results are doubtful; see the notes after them.", "structure": {"cell": {"a": 8.813, "b": 5.276, "c": 5.949, "beta": 103.11}, "sites": [["Na", "2a", 0, 0, 0], ["Na", "2c", 0, 0, 0.5], ["Na", "4i", 0.3312, 0, 0.2603], ["C", "4i", 0.3361, 0, 0.7504], ["O", "4i", 0.2125, 0, 0.8312], ["O", "8j", 0.1017, 0.2892, 0.2914]], "relaxed_in": "r²SCAN", "starting_structure": "a calculated one from the Materials Project", "slab": {"atoms": 120, "thickness_A": 22.5, "surface_cell": {"a": 5.95, "b": 10.27, "gamma": 78.8}}}, "values": {"surface_energy_J_per_m2": null, "ionisation_energy_eV": null, "electron_affinity_eV": null}, "ground_state": {"method": "r²SCAN", "program": "dft", "energy_above_hull_meV_per_atom": 0, "magnetic_order": "none"}, "notes_on_the_results": {"notes": ["More than 3.5 Å below the face, neighbouring atoms move 0.5 Å against each other as the slab relaxes, so it may no longer be a piece of this crystal. So its figures are unreliable, and none is given as a value."], "on_the_method": {"known_error": "None applies, since it gives no value."}}, "run_times": {"this_property": ["The learned potential PET-OMat, first guess at the structure, which DFT may not use (12 atoms): 8 s on 4 vCPUs (Intel Xeon).", "The learned potential PET-OMat, screening and relaxations of candidate slabs, 3 runs (at most 128 atoms): from 3.5 min (1 face) to 16 min (13 faces) on 16 vCPUs, summing to 25 min.", "r²SCAN relaxation in a fixed cell, 2 runs (cell with vacuum): 41 s (48 atoms, 8 k-points, 6 steps) and 77 s (36 atoms, 12 k-points, 8 steps) on 4 vCPUs (Intel Xeon 6975P-C).", "r²SCAN relaxation in a fixed cell, 8 runs (cell with vacuum): from 31 s (48 atoms, 8 k-points, 7 steps) to 67 s (120 atoms, 6 k-points, 8 steps) on 16 vCPUs (AMD EPYC), summing to 5.4 min.", "r²SCAN single point, 5 runs: from 8 s (12 atoms, 88 k-points) to 64 s (48 atoms, 12 k-points, cell with vacuum) on 4 vCPUs, summing to 2.3 min.", "r²SCAN single point, 14 runs: from 7 s (24 atoms, 48 k-points) to 42 s (120 atoms, 8 k-points, cell with vacuum) on 16 vCPUs (AMD EPYC), summing to 4.8 min.", "r²SCAN single point with band energies, 5 runs (cell with vacuum): from 44 s (72 atoms, 12 k-points, bands at 22 k-points) to 90 s (60 atoms, 16 k-points, bands at 38 k-points) on 16 vCPUs (AMD EPYC), summing to 5.3 min.", "r²SCAN single point with band energies (12 atoms, 48 k-points, bands at 1 k-point): 6 s on 4 vCPUs (AMD EPYC).", "HSE06 single point with band energies (12 atoms, 48 k-points, bands at 1 k-point): 9 s on 16 vCPUs (AMD EPYC).", "HSE06 single point, 4 runs (cell with vacuum): from 32 s (36 atoms, 9 k-points) to 95 s (60 atoms, 6 k-points) on 16 vCPUs (AMD EPYC), summing to 4.2 min.", "Together these used 12 vCPU-hours.", "These runs were for 5 cuts of its faces together."]}}